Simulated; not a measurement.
{"formula": "Cu2TiF8", "space_group": "C2/m", "property": "magnetic ground state among collinear orders", "method": {"name": "r²SCAN+U (U = 3 eV on Cu and 1.4 eV on Ti)", "program": "dft", "known_error": "It can choose the wrong order, or give one to a crystal that really has none, and on three antiferromagnets of divalent Cu in our tests, r²SCAN with a U made the strongest coupling 1.3 to 1.9 times the measured one. Its competing phases and elements may have used one too. Put on one zero, their energies agreed within 0.13 meV per atom in nine of ten, but about one magnetic run in fifty ended in another state."}, "notes": ["The moments are spins alone, and a site's is that within a sphere whose radius is about 0.4 of its atom's shortest bond.", "A label such as F2 counts that element's sites, in the structure's order.", "In our tests on five chlorides and bromides, the gap in r²SCAN with a U was up to 1.5 eV too narrow. We have tested no fluoride, whose gap may be several eV too narrow."], "caution": "Some of these results are doubtful; see the notes after them.", "structure": {"cell": {"a": 8.743, "b": 6.707, "c": 4.447, "beta": 92.38}, "sites": [["Cu", "4i", 0.3816, 0, 0.7397], ["Ti", "2a", 0, 0, 0], ["F", "4i", 0.1656, 0, 0.7385], ["F", "4i", 0.4057, 0, 0.2523], ["F", "8j", 0.1037, 0.1979, 0.2227]], "relaxed_in": "r²SCAN+U (U = 3 eV on Cu and 1.4 eV on Ti)", "starting_structure": "a calculated one from the Alexandria database"}, "values": {"magnetic_order": "antiferromagnetic", "kind_of_order_is_decided_in_this_method": false, "net_moment_μB_per_formula_unit": 0.0, "site_moments_μB": {"Cu": [0.81, -0.81], "F2": [0.08, -0.08]}, "list_of_orders": [{"order": "the ground state's order (spins opposed in none of the Cu–Cu pairs at 3.04 Å, none at 4.45 Å and half at 4.55 Å)", "energy_meV_per_magnetic_atom": -0.5}, {"order": "spins opposed in half of the Cu–Cu pairs at 3.04 Å, all at 4.45 Å and none at 4.55 Å", "energy_meV_per_magnetic_atom": -0.1}, {"order": "spins opposed in none of the Cu–Cu pairs at 3.04 Å, none at 4.45 Å and all at 4.55 Å", "energy_meV_per_magnetic_atom": -0.1}, {"order": "spins opposed in half of the Cu–Cu pairs at 3.04 Å, all at 4.45 Å and half at 4.55 Å", "energy_meV_per_magnetic_atom": -0.1}, {"order": "parallel spins", "energy_meV_per_magnetic_atom": 0}]}, "ground_state": {"method": "r²SCAN+U", "program": "dft", "energy_above_hull_meV_per_atom": 45}, "notes_on_the_results": {"notes": ["By their coarse meshes of k-points, the list's energies can be several meV off.", "The lowest orders that were compared lie within 1 meV per magnetic atom of each other, so in this method the crystal would order only below about 10 K, if at all, unless other pairs of spins couple more strongly.", "The magnetic order is undecided, since the lowest states are too close to rank with confidence. One of them has a net moment of 2.0 μB per formula unit, and the values are for another. Spins are parallel out to 4.45 Å, and opposed in half of the Cu–Cu pairs at 4.55 Å and in half at 4.73 Å. The spins form (110) layers 1.3 to 4.1 Å apart, two up and two down. The pairs that F bridges at over 140° are Cu–F–Cu at 4.45 Å (169°), all parallel.", "This is the lowest state found from 13 collinear starts. The list's distances and energies, per Cu, are from rougher runs with fewer k-points, on the structure relaxed from parallel spins. With the full k-points, and relaxed only where that promised a gain, this state lies 0.5 meV per Cu below parallel spins. Relaxing this order promised next to no gain, so its structure is the one to which the parallel start relaxed. The gap depends on the order: in r²SCAN+U and on the same k-points, another state, with a net moment of 2.0 μB per formula unit, has a gap that is 0.27 eV narrower. In the rougher runs, an opposed order at −0.1 meV per Cu has a gap in r²SCAN+U that is 0.49 eV wider than parallel spins'. The list leaves out further states, from +0.1 up.", "The electrons with a U may settle in several states, and this is the lowest that a search found in this cell."]}}